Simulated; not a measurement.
{"material": "amorphous Hf₅₉Ti₂₉Y₁₂ oxide", "nominal_atomic_percent": {"Hf": 20.07, "O": 65.99, "Ti": 9.86, "Y": 4.08}, "how_its_cells_were_made": "The learned potential PET-MAD-S 1.6 cooled 6 melts of about 100 atoms (starting temperature 4000 to 4500 K) at 91 to 260 K/ps, with its pressure corrected to DFT's, to 45% of their starting temperature, and then to 300 K in a few ps. VASP, in r²SCAN+rVV10 without spin, then relaxed each glass's atoms and volume at 0 K. Springs kept the hot anions from pairing. So fast a quench leaves more disorder than a real glass has, and the composition may really crystallise or unmix.", "cell": "Number 2 of 6. One cell's values scatter about the glass's.", "atoms_in_the_cell": {"Hf": 20, "O": 66, "Ti": 10, "Y": 4}, "structure": {"method": "A learned potential's quench, last relaxed in r²SCAN+rVV10 by our DFT code.", "cubic_cell_side_angstrom": 10.605, "positions_angstrom": {"Hf": [[2.42, 7.49, 1.77], [5.06, 10.24, 0.59], [1.69, 3.15, 5.2], [3.08, 10.16, 8.62], [3.84, 4.2, 7.72], [0.53, 2.98, 1.76], [5.13, 7.17, 6.63], [0.84, 5.89, 10.19], [4.86, 8.62, 3.42], [4.16, 0.47, 5.79], [1.06, 2.64, 8.78], [8.05, 6.63, 8.18], [7.74, 3.0, 7.7], [6.08, 5.43, 2.76], [7.78, 4.4, 0.4], [5.53, 3.41, 5.39], [1.06, 10.5, 0.35], [1.82, 0.36, 3.3], [6.34, 9.91, 8.03], [10.05, 8.91, 8.58]], "O": [[8.35, 1.08, 4.06], [4.64, 0.62, 7.8], [3.75, 2.69, 6.12], [7.71, 6.14, 1.65], [7.29, 2.75, 9.76], [1.66, 7.24, 3.68], [5.19, 3.75, 3.46], [4.18, 6.15, 8.16], [10.44, 6.88, 8.56], [4.63, 9.16, 9.36], [5.14, 1.61, 1.01], [5.37, 4.98, 0.88], [6.94, 0.0, 9.93], [9.56, 5.36, 0.21], [1.33, 9.21, 9.39], [8.59, 8.03, 9.7], [5.54, 9.36, 6.17], [8.98, 8.7, 1.92], [6.29, 7.82, 8.29], [1.79, 9.43, 1.87], [7.7, 5.32, 4.17], [7.01, 6.56, 6.34], [10.43, 4.0, 5.74], [8.51, 9.22, 4.63], [1.41, 6.38, 5.96], [0.68, 9.63, 4.46], [6.41, 8.43, 0.59], [4.46, 5.29, 5.75], [0.93, 1.87, 10.58], [5.84, 10.12, 2.53], [10.12, 4.67, 2.62], [8.79, 4.77, 7.67], [0.4, 2.42, 3.76], [9.27, 2.74, 0.79], [1.54, 0.95, 7.85], [0.32, 8.81, 6.74], [10.02, 0.76, 6.23], [3.6, 10.14, 3.95], [8.09, 0.42, 1.49], [3.07, 0.27, 10.53], [4.01, 6.5, 2.9], [4.11, 8.58, 1.5], [3.1, 3.26, 9.32], [5.59, 1.44, 4.81], [2.14, 1.12, 5.2], [7.0, 5.62, 9.5], [2.75, 6.66, 10.57], [2.77, 9.66, 6.68], [9.5, 6.75, 6.17], [8.35, 9.31, 7.41], [0.01, 0.52, 2.13], [6.41, 7.37, 3.8], [9.53, 2.15, 8.69], [2.38, 1.96, 2.18], [3.91, 7.7, 5.13], [2.45, 4.46, 4.03], [5.77, 3.62, 7.55], [7.51, 3.19, 5.7], [1.63, 4.35, 0.82], [0.45, 7.12, 1.18], [9.69, 10.37, 10.08], [9.7, 7.06, 3.78], [7.34, 0.97, 7.14], [0.43, 4.53, 8.78], [1.88, 4.0, 7.06], [7.37, 3.63, 2.24]], "Ti": [[2.94, 6.16, 4.58], [9.54, 6.31, 1.99], [8.02, 6.99, 4.77], [1.05, 10.41, 6.21], [0.33, 7.68, 5.09], [7.98, 9.2, 0.42], [0.05, 5.3, 7.02], [9.08, 10.29, 2.9], [8.62, 1.49, 10.24], [8.42, 0.07, 5.83]], "Y": [[6.42, 1.64, 2.77], [8.98, 3.44, 4.13], [5.12, 6.9, 10.11], [3.75, 3.28, 0.88]]}}, "density": {"method": "The volume that VASP's r²SCAN+rVV10 gave after the learned potential's quench.", "known_error": "It was 4% from the measured density (root mean square) in 45 oxide glasses and dense films.", "g_per_cm3": 7.6}, "thermal_conductivity": {"method": "Calculated by the harmonic theory of Allen and Feldman, in r²SCAN+rVV10 without spin, by our plane-wave PAW DFT code. That relaxed the cell's atoms again at its volume, to 0.003 eV/Å, and found its force constants by perturbation theory, at 500 eV and Γ. They were interpolated to 4×4×4 wavevectors, with the long-ranged forces of the Born charges. A mode's diffusivity sums its couplings to the others by the heat flux, and we gave that sum's delta function a Gaussian's standard deviation of 1.2 meV, which is four spacings of the lower half of the modes. The modes have Bose–Einstein statistics, and the structure is frozen at every temperature. Anharmonicity, the long free paths of sound waves, any electrons' heat and a film's interfaces are left out.", "known_error": "It usually reads low, and it failed its check on films. For about 55 bulk oxide glasses at room temperature, it gave a median 0.8 of the measured value, and 0.65 to 1.1 for eight in ten. About a quarter of those were measured as diffusivities, which we multiplied by our own heat capacities. For 19 oxide and nitride films the median was 0.8 too, but that range was 0.5 to 1.6, and it predicted the changes between one laboratory's films no better than assuming none. In–Zn and In–Ga–Zn oxides read 0.45 to 0.75, and no oxide of Hf or Zr could be checked. Other temperatures are nearly unchecked, and the cold values can be much lower still, as Si₃N₄'s was at 100 K.", "at_300_k_w_per_m_k": 0.882, "along_x_y_and_z_at_300_k_w_per_m_k": [0.895, 0.817, 0.934], "by_temperature_w_per_m_k": {"100 K": 0.408, "150 K": 0.583, "200 K": 0.716, "250 K": 0.813, "300 K": 0.882, "400 K": 0.969, "500 K": 1.02, "600 K": 1.05}}, "dielectric_response": {"method": "Perturbation theory in r²SCAN+rVV10 by our DFT code, on a shifted 2×2×2 mesh, with the ions' part from the harmonic modes at Γ. One soft mode can dominate that part in a cell.", "known_error": "These weren't themselves checked against measurements. In 356 oxide cells both constants were a median 2% above those of a method in VASP, whose static constant erred by about 25% against measured oxides. That one was 1.6 to 1.8 times too high for five of nine films with much La or Zr, and only 0.4 to 0.6 of the four highest measured constants, those of Nb₂O₅, SrTa₂O₆, LaLuO₃ and a bismuth borate.", "electronic_dielectric_constant": 4.75, "static_dielectric_constant": 23.6, "mean_born_charges_e": {"Hf": 5.04, "O": -2.53, "Ti": 4.94, "Y": 4.17}}, "notes_on_the_results": {"remarks": ["1 of the 6 melts showed Bragg peaks at first, and ended amorphous only when cooled again, faster."]}, "run_times": ["r²SCAN+rVV10 relaxation, perturbation theory with a field and Allen–Feldman sums in our DFT code (100 atoms): 905 s on 16 vCPUs (AMD EPYC)."]}